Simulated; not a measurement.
{"formula": "PdAg2Au", "space_group": "I4/mmm", "property": "optical response and colour of a metal", "method": {"name": "r²SCAN", "program": "dft", "known_error": "In our tests on 21 metals, its reflectance near 633 nm missed the measured one by 4 percentage points in the median, but by 19 to 28 in copper, TiN and AuAl₂, and in an earlier test by 38 in VN."}, "notes": ["The spectrum is that of independent particles, without local fields or spin–orbit coupling. The free electrons' damping isn't calculated, but taken as 0.1 eV. The transitions between bands are smeared by 0.1 eV, and their lifetimes, which would smooth peaks and dips, are left out.", "A reflectance is a flat surface's at normal incidence, and the colour is that of its mirror reflection in daylight. They and ε are means over polarisations. The film is free-standing and has that mean ε, and the sunlight is AM1.5G. The sphere is far smaller than the wavelength, and a value for a range is a mean over photon energy.", "r²SCAN puts the filled d bands of Ag and Au too high, so any transitions from them begin too low, in a true metal by some tenths of an eV.", "The lowest plasmon is taken as the first energy at which ε₁ rises through zero with an ε₂ under 2, or under 5 if that zero is sharp."], "structure": {"cell": {"a": 4.059, "c": 8.087}, "sites": [["Pd", "2a", 0, 0, 0], ["Ag", "4d", 0, 0.5, 0.25], ["Au", "2b", 0, 0, 0.5]], "relaxed_in": "r²SCAN", "starting_structure": "a calculated one from the Alexandria database"}, "values": {"unscreened_plasma_energy_of_free_electrons_eV": 7.14, "least_unscreened_plasma_energy_over_polarisations_eV": 7.02, "polarisation_of_plasmon_and_onset": "none, as they are those of the mean ε", "lowest_plasmon_eV": null, "interband_onset_eV": null, "reflectance_percent": {"450 nm": 49, "550 nm": 54, "633 nm": 61, "650 nm": 63}, "permittivity_at_633_nm": {"ε1": -7.6, "ε2": 12}, "interband_ε2": {"0.5 eV": 24, "0.75 eV": 7.5, "1 eV": 5.3, "1.25 eV": 12, "1.5 eV": 13, "2 eV": 11, "3 eV": 9.6, "5 eV": 4.4}, "plasmonic_quality_−ε1/ε2_at_633_nm": 0.65, "colour_CIELAB": {"L*": 79, "a*": 3, "b*": 6, "C*": 7}, "sunlight_absorbed_by_an_opaque_piece_percent": 32, "daylight_through_a_10_nm_film_percent": 37, "width_of_hyperbolic_range_eV": 0.0, "absorption_of_a_small_sphere_in_water_um2_per_um3": {"400 to 700 nm": 25, "700 to 1350 nm": 5.6}, "mean_interband_ε2_from_800_to_2500_nm": 11}, "ground_state": {"method": "r²SCAN", "program": "dft", "energy_above_hull_meV_per_atom": 0, "magnetic_order": "none"}, "notes_on_the_results": {"notes": ["The free electrons' plasma energy is 7.14 eV (7.2 across c and 7.0 along c). The mean ε₁ first rises through zero at 6.19 eV, but with an ε₂ of 3.3 that is too damped to count as a plasmon. With such a loss a zero counts only if its width is under a fifth of its energy, and this one's width is more than that energy. The mean ε has no plasmon up to 24 eV.", "Up to 8 eV, the mean ε₂ of the transitions between bands has a local peak of 13 at 1.6 eV. It is already over 1 at 0.3 eV, the lowest energy that is looked at, so no onset is given.", "At 633 nm, depending on the polarisation, it reflects 63% across c and 58% along c, a contrast of 5 points.", "The absorption of a small sphere of it in water has no strong, clear peak between 0.5 and 5 eV, but rises to 93 μm² per μm³ by 5 eV. The sphere's plasmon needs ε₁ near −3.5 and a small ε₂.", "From 6.13 eV to 6.34 eV, ε₁ is negative for one polarisation and positive for another, and that is the widest of several such stretches. But to count as hyperbolic it has to be larger in size than ε₂ in both, and no such range is 0.05 eV wide. Within that stretch it comes nearest at 6.22 eV, where ε is 0.05 + 3.3i across c and −0.05 + 3.3i along c."]}, "run_times": {"this_property": ["r²SCAN single point with independent-particle optics (4 atoms, 864 k-points, 65 bands, k·p interpolation between the k-points): 1.7 min on 4 vCPUs (Intel Xeon)."]}}